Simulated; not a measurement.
{"formula": "BaNiF4", "space_group": "Cmc2_1", "property": "barrier to an ion's migration", "of": {"ion": "Ba", "charge": 2, "mechanism": "vacancy", "path": "the easiest that leads in all three directions"}, "method": {"name": "r²SCAN+U (U = 2.4 eV on Ni) in a supercell, on paths from nudged elastic bands in the learned potential PET-OMat", "program": "The DFT code, with UPET 0.3.1 and ASE 3.30 for the paths", "known_error": ""}, "notes": ["The barrier is the least energy, above the lowest form of one isolated vacancy, at which the hops that were found join into one network in three directions. The energy to make the vacancy, its binding to other defects, and zero-point motion are left out.", "The supercell has 48 atoms and repeats every 9.5 Å, with the crystal's lattice held. The vacancy is made by removing Ba²⁺, against a uniform background charge, so no polaron goes with it.", "The potential's own figures come from structures that the learned potential PET-OMat relaxed and DFT didn't. The potential was trained on PBE, and has no notion of charge.", "The search follows a limited number of forms and hops, and can miss a lower path.", "Fixed settings of the search for hops, unless a run says otherwise: BFGS relaxes the defect's forms to 0.015 eV/Å or for 150 steps, whichever comes first. Each hop is first relaxed halfway along, in up to 5 of the roomiest ways past the atoms in between. Only hops that may bear on a barrier, and a few more, get a band, by one of those ways. Another way gets one only if its middle lies below that band's top, so a lower way can be missed. A band starts with 5 to 9 images between its ends, and has springs of 1 eV/Å² and the improved tangent. FIRE moves it to 0.3 eV/Å or for 25 steps, and then, with its top image climbing and looser limits for the others, to 0.04 eV/Å or for 80 steps. A band that passes a resting place is split there. A top image that hasn't settled is then moved on its own, by BFGS. A hop is given up if its ends relax to other places, if over 0.12 eV/Å is left on its top image, or if an atom jumps over 2.2 Å between images. In a larger cell BFGS relaxes each form and saddle to 0.01 eV/Å or for 110 steps, with a saddle kept from moving along its unstable mode, or along its band if none is found. It counts as lost there if its fastest atom's distance to one of its 4 nearest neighbours changes by over 0.3 Å. Any band still running 120 minutes into the search is stopped, and so is any relaxation at 180 minutes.", "Fixed settings of the denser bands in PET-OMat: up to 12 hops that still have no saddle, and may decide the easiest path or the barrier that was asked for, get such bands from two starts, and keep the lower. Those have 7 to 35 images between their ends, whatever number the run has set, and springs of 5 eV/Å². FIRE moves them whole for up to 250 steps, and only then do their top images climb, by BFGS. They are given up 220 minutes into the search, and in this potential the search's other two limits on time are 180 minutes longer than usual.", "Fixed settings of DFT's correction of a hop: it takes up to 10 quasi-Newton steps, which start from the potential's force constants and move no atom over 0.2 Å. They end once the next is predicted to change the energy by under 0.02 eV, or 0.06 after the last that is allowed, and that change is added. A saddle whose first forces reach 0.15 eV/Å (rms) is also tested by a step off it, if any step is left.", "The remaining notes are on the crystal's structure and ground state.", "In our tests on five chlorides and bromides, the gap in r²SCAN with a U was up to 1.5 eV too narrow. We have tested no fluoride, whose gap may be several eV too narrow.", "r²SCAN+U can choose the wrong magnetic order, or give one to a crystal that really has none."], "caution": "Some of these results are doubtful; see the notes after them.", "structure": {"cell": {"a": 4.171, "b": 14.468, "c": 5.801}, "sites": [["Ba", "4a", 0, 0.1453, 0], ["Ni", "4a", 0, 0.4117, 0.0376], ["F", "4a", 0, 0.0803, 0.542], ["F", "4a", 0, 0.3014, 0.2375], ["F", "4a", 0, 0.3318, 0.7663], ["F", "4a", 0, 0.4739, 0.3517]], "relaxed_in": "r²SCAN+U (U = 2.4 eV on Ni)", "starting_structure": "a measured one from the Crystallography Open Database"}, "values": {"barrier_in_all_three_directions_eV": 3.56, "hops_calculated_in_DFT": [{"between": "two Ba sites", "length_Å": 5.11, "direction": "in the bc plane", "saddle_above_the_lowest_form_eV": 3.56}], "neighbours_of_the_moving_ion": {"at_the_limiting_saddle": "5 F at 2.40 to 2.79 Å, 1 more F at 3.10 Å and 4 Ni at 3.13 to 3.18 Å", "nearest_other_atom_there": "F at 3.23 Å", "nearest_F_there_had_they_not_moved": "1.86 to 3.26 Å", "nearest_F_when_it_is_on_its_lattice_site": "9 at 2.62 to 3.02 Å"}, "by_the_learned_potential_alone": {"barrier_in_all_three_directions_without_size_correction_eV": 3.16, "energies_along_the_limiting_hop_without_size_correction_eV": [0.02, 0.27, 0.79, 2.06, 3.16, 2.58, 1.56, 0.69, 0.21, 0.15, 0.0], "limiting_hop_bows_by_Å": 0.2}}, "ground_state": {"method": "r²SCAN+U", "program": "dft", "energy_above_hull_meV_per_atom": 2, "magnetic_order": "antiferromagnetic"}, "notes_on_the_results": {"notes": ["The path also needs 1 other kind of hop, with a lower saddle, which this calculation left to the potential.", "The barrier isn't corrected for the strain between the defect and its periodic copies, which is often worth 0.1 eV. The potential's correction, from a cell of 288 atoms (16.1 Å), wasn't applied, since not every form and saddle could be followed into that cell. With the larger cell's energies, the potential's own barrier would go from 3.16 to 3.62 eV. No elastic band was run there, and its forms and saddles were only relaxed again, so one of them may have turned into another. By a sum over point charges, the charge's interaction with its copies makes the barrier too high by about 2.9 eV divided by the static permittivity, which wasn't calculated.", "The supercell's net moment is 0.0 μB with the vacancy at rest, and 0.0 at the saddle. Each was started from one pattern of spins, and other states of the spins or orbitals, which weren't searched, could shift the barrier.", "On the potential's vacancy and saddle, r²SCAN+U found forces of 1.12 eV/Å (rms). Relaxing them in r²SCAN+U moved atoms by up to 0.32 Å. That took 3 steps for the vacancy and 5 steps for the saddle.", "Of 4 candidate hops, the potential has a finished band for each. With no correction for the cell's size, it has the limiting hop's top at 3.16 eV. The lowest hops that this calculation left to the potential are one of 4.17 Å along a, with its top at 1.66 eV; one of 4.68 Å, at 1.92 eV; one of 5.80 Å along c, at 3.44 eV.", "The easiest path, which crosses the crystal along a, takes 1.65 eV, by a calculation that rests partly on structures which only the potential relaxed.", "The potential's own barrier is rough, as any over 3 eV is, since a potential learns few cells that are so squeezed. To the potential this lattice is squeezed, with a mean pressure of 3.1 GPa, which can shift its own values. PET-OMat learned the oxides and fluorides of Ni with a Hubbard U. PET-OMat takes no spins as input, and learned mostly from parallel ones.", "In the supercell the potential has 1.66 eV for the saddle that limits its own easiest path, and on the same structures, with no atom moved, a second potential, MACE-MPA-0, has 1.65 eV."]}, "run_times": {"this_property": ["The learned potential PET-OMat, relaxations and nudged elastic bands for a vacancy's hops, then single points of the smaller cell in MACE-MPA-0 (47 atoms, at least 4 paths, minima and saddles relaxed again with 287 atoms): 12 min on 16 vCPUs (AMD EPYC).", "The learned potential PET-OMat, finite-difference Hessian to precondition DFT's steps, 2 runs (47 atoms): 18 to 33 s each on 4 vCPUs (AMD EPYC).", "r²SCAN+U single point, 11 runs (47 atoms, 1 k-point, spin-polarised, charged cell): 23 to 32 s each on 4 vCPUs (AMD EPYC), summing to 5.2 min.", "Together these used 3.6 vCPU-hours."]}}